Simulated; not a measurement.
{"formula": "Ba6AsP3", "space_group": "R3", "property": "Seebeck coefficient against doping and temperature", "of": {"carriers": "electrons"}, "method": {"name": "Boltzmann equation at a constant relaxation time, on r²SCAN's bands with spin–orbit coupling and without rVV10", "program": "The DFT code and BoltzTraP2 26.3.1", "known_error": "In our only tests with gaps over 1 eV in r²SCAN, on three oxides and TiCoSb, whose gaps reach 2.2 eV, it fell short of all 14 measured coefficients, typically by a third."}, "notes": ["BoltzTraP2 interpolated the bands from 153 k-points that symmetry leaves distinct, and misses further points near the edges by about 2 meV.", "Each mass is that of one parabolic band with as many electrons and the same conductivity or Seebeck coefficient. Those are of the electrons alone, and count the undoped crystal's own among them.", "The values without an axis are for grains of all orientations side by side.", "While one sign of carrier conducts, the coefficient depends on how the relaxation time changes with energy, and not on its length. The second set of values has scattering in proportion to the density of states, which in doped crystals missed measurements by more, nearly always falling short, and sometimes had the wrong sign.", "The highest power factor is sought among the dopings of 10¹⁷ to 10²¹ per cm³ that give the coefficient the carriers' own sign, and leave the Fermi level within 0.5 eV of the gap.", "Doping only moves the Fermi level in the static crystal's bands, which is crude at 10²¹ per cm³. Phonon drag and polarons are left out, and whether the crystal can be so doped or so heated isn't calculated."], "caution": "Some of these results are doubtful; see the notes after them.", "values": {"net_doping_per_cm3": [1e+18, 1e+19, 1e+20, 1e+21], "seebeck_coefficient_microvolt_per_K": {"300 K": [-342, -160, -46, null], "600 K": [-435, -243, -90, null], "900 K": [-492, -302, -137, -68]}, "seebeck_coefficient_with_scattering_by_density_of_states_microvolt_per_K": {"300 K": [-289, -116, -18, null], "600 K": [-377, -188, -40, null], "900 K": [-430, -238, -69, 59]}, "seebeck_coefficient_by_axis_microvolt_per_K": {"a": {"300 K": [-342, -159, -44, null], "600 K": [-433, -240, -85, null], "900 K": [-485, -296, -127, -60]}, "c": {"300 K": [-343, -160, -47, null], "600 K": [-437, -246, -96, null], "900 K": [-499, -310, -147, -74]}}, "conductivity_over_relaxation_time_1e18_per_ohm_m_s": {"300 K": [0.089, 0.87, 7.1, null], "600 K": [0.082, 0.8, 6.7, null], "900 K": [0.072, 0.69, 5.7, 22]}, "conductivity_over_relaxation_time_by_axis_1e18_per_ohm_m_s": {"a": {"300 K": [0.074, 0.72, 5.8, null], "600 K": [0.067, 0.66, 5.4, null], "900 K": [0.058, 0.56, 4.5, 14]}, "c": {"300 K": [0.12, 1.2, 9.8, null], "600 K": [0.11, 1.1, 9.3, null], "900 K": [0.1, 0.96, 8.1, 37]}}, "undoped_seebeck_coefficient_microvolt_per_K": {"900 K": -526}, "undoped_seebeck_coefficient_with_scattering_by_density_of_states_microvolt_per_K": {"900 K": -587}, "undoped_seebeck_coefficient_by_axis_microvolt_per_K": {"a": {"900 K": -500}, "c": {"900 K": -557}}, "undoped_conductivity_over_relaxation_time_1e18_per_ohm_m_s": {"900 K": 0.012}, "undoped_conductivity_over_relaxation_time_by_axis_1e18_per_ohm_m_s": {"a": {"900 K": 0.01}, "c": {"900 K": 0.017}}, "undoped_carriers_of_each_sign_per_cm3": {"900 K": 1.6e+17}, "fermi_level_above_the_conduction_band_bottom_eV": {"300 K": [-0.04, 0.04, 0.22, null], "600 K": [-0.13, 0.0, 0.21, null], "900 K": [-0.25, -0.07, 0.17, 0.47]}, "conductivity_mass_in_electron_masses": {"300 K": [0.32, 0.33, 0.4, null], "600 K": [0.35, 0.35, 0.42, null], "900 K": [0.4, 0.41, 0.5, 1.3]}, "seebeck_mass_in_electron_masses": {"300 K": [0.31, 0.31, 0.33, null], "600 K": [0.32, 0.32, 0.34, null], "900 K": [0.34, 0.35, 0.39, 0.77]}, "highest_power_factor_over_relaxation_time_1e10_W_per_m_K2_s": {"300 K": 2.3, "600 K": 6.0, "900 K": 11}, "doping_at_that_power_factor_per_cm3": {"300 K": 2e+19, "600 K": 4e+19, "900 K": 1e+20}, "seebeck_coefficient_at_that_power_factor_microvolt_per_K": {"300 K": -132, "600 K": -142, "900 K": -137}, "gap_of_these_bands_eV": 1.14}, "structure": {"cell": {"a": 8.194, "c": 21.343}, "sites": [["Ba", "9b", 0.0035, 0.7058, 0], ["Ba", "9b", 0.0102, 0.2955, 0.5011], ["As", "3a", 0, 0, 0.1093], ["P", "3a", 0, 0, 0.396], ["P", "3a", 0, 0, 0.6068], ["P", "3a", 0, 0, 0.8975]], "relaxed_in": "r²SCAN+rVV10", "starting_structure": "a calculated one from the Alexandria database"}, "ground_state": {"method": "r²SCAN+rVV10", "program": "dft", "energy_above_hull_meV_per_atom": 70, "magnetic_order": "none"}, "notes_on_the_results": {"notes": ["The bands have a gap of 1.14 eV, against a gap of 1.15 eV without spin–orbit coupling.", "Within 0.3 eV of their bottom, the conduction bands have minima at Γ (one valley).", "The undoped values hang on the gap, and the coefficient above all on the assumption that electrons and holes have the same relaxation time. At 300 and 600 K the gap is too wide for the sums to give them.", "A null Seebeck coefficient at one doping is where the Fermi level would lie over 0.5 eV beyond the gap, which wasn't calculated.", "The remaining notes are on the crystal's structure and ground state.", "At its size, the gap in r²SCAN+rVV10 is typically 20 to 40% too narrow, by our tests, and can be under half the real one."]}, "run_times": {"this_property": ["r²SCAN single point, 2 runs (10 atoms): 10 s (3×3×3 k-mesh) and 20 s (98 k-points) on 4 vCPUs (AMD EPYC).", "r²SCAN single point with band energies, 3 runs (10 atoms, 3×3×3 k-mesh): from 16 s (bands at 15 k-points) to 27 s (bands at 40 k-points) on 4 vCPUs (AMD EPYC), summing to 68 s.", "r²SCAN+SOC single point with band energies, 3 runs (10 atoms, 3×3×3 k-mesh): from 19 s (bands at 18 k-points) to 56 s (bands at 136 k-points) on 16 vCPUs (Intel Xeon), summing to 97 s.", "BoltzTraP2, band interpolation and Boltzmann transport (10 atoms, 36 bands, 153 irreducible k-points): 7 s on 4 vCPUs (Intel Xeon).", "BoltzTraP2, band interpolation and search for valleys (10 atoms, 36 bands, 153 irreducible k-points): 2 s on 4 vCPUs (Intel Xeon).", "Together these used 33 vCPU-minutes."]}}